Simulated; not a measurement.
{"formula": "Ba12Cu6Al", "space_group": "Im-3", "property": "relaxed structure and formation energy", "method": {"name": "r²SCAN", "program": "dft", "known_error": "On alloys and other crystals with few anions or none in our tests, it missed measured formation enthalpies by 0.05 eV per atom and volumes by 1.5% on average. Its competing phases and elements may have used any of our builds. Put on one zero, their energies agreed within 0.13 meV per atom in nine of ten, but about one magnetic run in fifty ended in another state."}, "notes": ["A learned potential took the relaxation's first steps, and DFT finished it. No distortion of lower symmetry was looked for, except any that an order of spins or orbitals brings, so the crystal may be unstable against one.", "The hull is built from a list of measured and predicted phases of these elements, in the same method. Most of those were relaxed by a learned potential and then loosely by DFT, which in a few left the potential's cell as it was.", "In our tests the cohesive energies of 22 transition metals missed by 0.4 eV per atom on average, and a compound carries its elements' errors in proportion.", "The states at the Fermi level are averaged over about 0.1 eV.", "The formation energy is relative to bcc Ba, fcc Cu and fcc Al.", "Our list of phases has no other structure of this formula, so none was compared."], "caution": "Some of these results are doubtful; see the notes after them.", "structure": {"cell": {"a": 11.453}, "sites": [["Ba", "24g", 0, 0.182, 0.3027], ["Cu", "12e", 0.1061, 0, 0.5], ["Al", "2a", 0, 0, 0]], "relaxed_in": "r²SCAN", "before_relaxation": {"source": "a guess, made by putting other elements into a known structure and scaling its cell", "space_group": "Im-3", "cell": {"a": 11.491}, "sites": [["Ba", "24g", 0, 0.1828, 0.2957], ["Cu", "12e", 0.1183, 0, 0.5], ["Al", "2a", 0, 0, 0]]}}, "values": {"formation_energy_eV_per_atom": 0.007, "energy_above_hull_meV_per_atom": 70, "cohesive_energy_eV_per_atom": 2.7, "band_gap_eV": 0.0, "states_at_fermi_level_per_eV_per_atom": 0.85, "unenhanced_sommerfeld_coefficient_mJ_per_K2_per_mol_of_atoms": 2.01, "density_g_per_cm3": 4.55, "volume_Å3_per_atom": 39.53, "magnetic_order": "ferromagnetic", "kind_of_order_is_decided_in_this_method": true, "net_moment_μB_per_formula_unit": 1.31, "dimensions_of_bonding": 3, "is_polar": false, "nearest_neighbours_Å": {"Cu–Cu": 2.43, "Ba–Cu": 3.31, "Ba–Al": 4.05}, "neighbours": {"Ba": "4 Cu (2 at 3.31, 1 at 3.32 and 1 at 4.28 Å), 1 Al at 4.05 Å and 9 Ba (1 at 4.17, 4 at 4.27 and 4 at 4.29 Å)", "Cu": "1 Cu at 2.43 Å and 8 Ba (4 at 3.31, 2 at 3.32 and 2 at 4.28 Å)", "Al": "12 Ba at 4.05 Å [icosahedron]"}, "lowest_mixture_of_other_formulas": [{"formula": "BaCu", "space_group": "P6_3/mmc", "share_of_atoms": 0.421, "formation_energy_eV_per_atom": -0.039, "structure_is_from": "the Materials Project"}, {"formula": "Ba", "share_of_atoms": 0.368}, {"formula": "BaCu2Al", "space_group": "R-3m", "share_of_atoms": 0.21, "formation_energy_eV_per_atom": -0.224, "structure_is_by_analogy": true}], "energy_above_that_mixture_meV_per_atom": 70}, "notes_on_the_results": {"notes": ["DFT often gives a metal weak moments that the real one lacks, so this one's may not be real."]}, "run_times": {"relaxation_and_ground_state": ["The learned potential PET-MAD, first guess at the structure, which DFT may not use (19 atoms): 10 s on 4 vCPUs (Intel Xeon).", "r²SCAN single point, 2 runs (19 atoms): 31 s (4×4×4 k-mesh, light settings) and 89 s (3×3×3 k-mesh, spin-polarised) on 4 vCPUs (Intel Xeon).", "r²SCAN single point, 7 runs (spin-polarised, light settings): from 13 s to 2.1 min (both of those: 19 atoms, 4×4×4 k-mesh) on 16 vCPUs, summing to 5.8 min.", "r²SCAN relaxation, 5 runs (19 atoms): from 8 s (5×5×5 k-mesh, 2 steps) to 24 s (5×5×5 k-mesh, spin-polarised, 2 steps) on 16 vCPUs, summing to 82 s.", "r²SCAN single point with band energies (19 atoms, 5×5×5 k-mesh, bands at 23 k-points, spin-polarised): 62 s on 16 vCPUs (Intel Xeon).", "Together these used 2.3 vCPU-hours."]}}